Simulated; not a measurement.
{"formula": "TiTcGa", "space_group": "I4mm", "property": "Bader charges", "method": {"name": "r²SCAN, with Bader's analysis of the density", "program": "our DFT code", "known_error": "In our tests on over 100 crystals, our DFT code's and VASP's mean charges of an element differed by 0.01 e in the median, and by about 0.3 e at most, in perchlorates, where our DFT code's match a calculation with all the electrons."}, "notes": ["A Bader charge is not an oxidation state: in a salt it's usually smaller, and in an alloy it also counts how the atoms share the space.", "Our own script averages the atoms' charges, and gives any maximum of the density on a bond between two like atoms of a non-metal or metalloid to those atoms.", "The remaining notes are on the crystal's structure and ground state.", "In an intermetallic compound, boride, carbide or silicide of a transition metal, the gap in r²SCAN can be too wide as well as too narrow."], "structure": {"cell": {"a": 3.244, "c": 8.446}, "sites": [["Ti", "2a", 0, 0, 0], ["Tc", "2a", 0, 0, 0.3442], ["Ga", "2a", 0, 0, 0.6779]], "relaxed_in": "r²SCAN", "starting_structure": "a calculated one from the Open Quantum Materials Database"}, "values": {"mean_charges_e": {"Ti": 1.31, "Tc": -1.02, "Ga": -0.28}, "mean_basin_volumes_Å3": {"Ti": 9.8, "Tc": 19.5, "Ga": 15.1}}, "ground_state": {"method": "r²SCAN", "program": "our DFT code", "energy_above_hull_meV_per_atom": 0, "magnetic_order": "none"}, "run_times": {"this_property": ["Our DFT code, r²SCAN single point with Bader charges (3 atoms, 864 k-points): 16 s on 4 vCPUs (Intel Xeon)."]}}